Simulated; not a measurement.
{"formula": "BiOI", "space_group": "P4/nmm", "property": "a calculation that gave no result", "of": "relaxed structure and ground state", "method": {"name": "AM05", "program": "VASP 6.6.1", "in_general": "The crystal is relaxed with density functional theory in VASP, a plane-wave PAW code, using AM05, a GGA functional, with spin. DFT starts from a learned potential's guess (PET-MAD or PET-OMat) where that lies near the starting structure, and from the starting structure too where the guess goes far. A few collinear magnetic orders are tried wherever a moment survives, and the relaxation keeps the starting symmetry unless such an order lowers it. All this is at 0 K, for perfectly ordered crystals, without zero-point energy, spin–orbit coupling, a Hubbard U or long-range dispersion forces. VASP gives the energies, forces and stresses, and our own optimiser moves the atoms and the cell, with the stress corrected for the finite cutoff."}, "notes": ["Its times may leave out other runs that it had begun."], "structure": {"relaxed_in": null, "starting_structure": "a measured one from the Crystallography Open Database", "before_relaxation": {"space_group": "P4/nmm", "origin_choice": 2, "cell": {"a": 3.994, "c": 9.155}, "sites": [["Bi", "2c", 0.25, 0.25, 0.1336], ["O", "2a", 0.75, 0.25, 0], ["I", "2c", 0.25, 0.25, 0.6659]]}}, "notes_on_the_results": {"notes": ["The electrons did not reach self-consistency."]}, "run_times": {"this_calculation": ["VASP, AM05 single point (6 atoms, 32 k-points, spin-polarised, light settings): 18 s on 16 vCPUs (Intel Xeon).", "The learned potential PET-OMat, finite-difference Hessian to precondition DFT's relaxation, 2 runs (6 atoms): 11 to 14 s each on 4 vCPUs (Intel Xeon).", "VASP, AM05 relaxation (6 atoms, 32 k-points, 12 steps): 6.3 min on 16 vCPUs (AMD EPYC).", "VASP, AM05 relaxation, with its SCF unconverged, 2 runs (6 atoms, 32 k-points): 6.3 to 9.3 min each on 16 vCPUs (Intel Xeon).", "VASP, check of an input that wasn't run, unfinished: 1 s on 16 vCPUs (Intel Xeon).", "Together these used 5.9 vCPU-hours."]}}